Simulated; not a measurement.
{"formula": "Sm", "space_group": "R-3m", "property": "sound speeds, the Debye temperature, and rough estimates of the thermal conductivity", "method": {"name": "Christoffel's equation for sound, starting from the crystal as relaxed in revTPSS", "program": "VASP 6.6.1", "run_in": "revTPSS", "by_quantity": ["Debye temperature, longitudinal speed of sound, transverse speed of sound: revTPSS, from the elastic constants"], "in_general": "The elastic constants, from strained cells in the ground state's own method, give the speeds and the Debye temperature. Cahill's model gives the conductivity of a glass, and Slack's formula a rough one for the crystal, with no scattering calculated and the anharmonicity guessed from Poisson's ratio. In our test on 51 measured crystals, with r²SCAN's elastic constants, Slack's was typically off by a factor of 2.6, either way. The ground state's own program gives the stresses. Our own scripts fit the elastic constants to them, and apply the published formulas.", "caveats": ["Our PAW files hold the 4f electrons of Sm in the core, as those of a trivalent ion, so its 4f moments and levels are left out unless a method treats that shell by name."]}, "values": {"longitudinal_sound_speed_of_a_polycrystal_in_km/s": 3.03, "shear_sound_speed_of_a_polycrystal_in_km/s": 1.78, "Debye_mean_of_the_sound_speeds_in_km/s": 1.96, "highest_sound_speed_in_any_direction_in_km/s": 3.23, "lowest_sound_speed_in_any_direction_in_km/s": 1.58, "acoustic_impedance_of_a_polycrystal_in_MRayl": 23.3, "Debye_temperature_from_the_elastic_constants_in_K": 183, "least_lattice_thermal_conductivity_at_300_K_by_Cahill's_model_in_W/(m_K)": 0.35, "lattice_thermal_conductivity_at_300_K_by_Slack's_formula_in_W/(m_K)": null}, "structure": {"cell": {"a": 3.603, "c": 25.992}, "sites": [["Sm", "3a", 0, 0, 0], ["Sm", "6c", 0, 0, 0.2226]], "relaxed_in": "revTPSS", "starting_structure": "a measured one from the Crystallography Open Database"}, "notes_on_the_results": {"notes": ["Sound, from the elastic constants by VASP's revTPSS: in a polycrystal 3.03 km/s lengthwise and 1.78 in shear, from a bulk modulus of 38.4 GPa, a shear modulus of 24.2 GPa and a density of 7.69 g/cm³. Its acoustic impedance is 23.3 MRayl.", "The three waves' speeds in km/s are 3.10, 1.87 and 1.58 along a; 3.23, 1.65 and 1.65 along c. Over all directions they range from 1.58 to 3.23.", "Debye temperature: 183 K, from a mean speed of 1.96 km/s, which is over the single crystal's directions and weights the slowest waves most.", "Cahill's model gives 0.35 W/(m K) at 300 K for the conductivity that its lattice would have as a glass, which is roughly the least that it could have.", "In revTPSS it is a metal, whose electrons carry and scatter heat, so Slack's estimate is left out."]}, "run_times": {"this_calculation": ["The learned potential PET-OMat, finite-difference Hessian to precondition DFT's relaxation, 4 runs (3 atoms): 8 to 9 s each on 4 vCPUs (AMD EPYC), summing to 35 s.", "VASP, revTPSS relaxation in a fixed cell for the elastic constants, 4 runs (3 atoms, 20×20×20 k-mesh): from 11 min (2 steps) to 16 min (3 steps) on 32 vCPUs, summing to 52 min.", "Together these used 28 vCPU-hours."]}}